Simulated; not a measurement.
{"material": "amorphous B₄₅N₂₉H₂₆ at 2.031 g/cm³", "family": "covalent amorphous films", "design": {"base": "B", "second": "H", "second_percent": 26, "third": "N", "third_percent": 29, "fourth": null, "fourth_percent": 0, "packing": 73}, "nominal_atomic_percent": {"B": 45.0, "H": 26.0, "N": 29.0}, "method": "One cell of this glass, which learned potentials quenched from the melt and DFT then relaxed. One cell's values scatter about the glass's. Springs hindered gas molecules from forming while it was hot, and where there is Si they also hinder any O from bonding to C or H. The density is an input. So fast a quench leaves far more dangling bonds than a real film has, and the composition may really crystallise or unmix. VASP then calculated the cells in r²SCAN+rVV10 at one k-point, without spin. A cell counts as relaxed if no force is over 0.15 eV/Å. A learned potential proposes how the ions follow a strain or a field, and directions in which it slides are pinned. That can leave one cell's modulus a fifth too high. The moduli are Voigt's averages, an upper bound. Neighbours are counted within 0.4 Å of the sum of their covalent radii but not across four-membered rings, and their means are over the atoms other than hydrogen. The mean bond length averages each kind of bond's median, and leaves out bonds to hydrogen. The formation energy is from the elements' crystals and molecules, whose runs had their own cutoff and k-meshes, with no correction. The electrons' responses are plain r²SCAN's. The spectrum is of independent electrons on a finer mesh, with the empty bands raised by HSE06's shift. The index is at 633 nm, from ε∞ in a finite field, with that spectrum's dispersion. A defect's absorption can pull a cell's index below √ε∞.", "check_against_measurements": {"summary": "Against measurements on deposited films, at their measured densities, this method's mean error, and its root-mean-square error in a change, were: Young's modulus 15% high and 31% (9 cases, and 4 with no value); index 31% high and 76% (10 cases, and 7 with no value); dielectric constant κ 4% low and 23% (13 cases, and 1 with no value). Over amorphous materials of all sorts, they were 1% high and 2% for 50 bond lengths, and 1% high and 13% for 53 coordination numbers. The index did no better than predicting no change. No formation energy or thermal conductivity was compared.", "properties": {"Young's modulus": {"bar": "missed, with an error in a change of 31%, against a bar of 22% and 143% for predicting no change", "least_change_taken_as_resolved": "37%"}, "dielectric constant κ": {"bar": "missed, with an error in a change of 23%, against a bar of 15% and 40% for predicting no change", "least_change_taken_as_resolved": "27%"}, "mean bond length": {"bar": "missed, with an error in a change of 2.7% among films, against a bar of 2% and 22% for predicting no change", "least_change_taken_as_resolved": "4%"}, "mean coordination number": {"bar": "missed, with an error in a change of 13% (15% among films), against a bar of 10% and 69% for predicting no change", "least_change_taken_as_resolved": "17%"}}, "failed": {"refractive index": "an error in a change of 76%, against a bar of 3.5% and 18% for predicting no change"}}, "atoms_in_the_cell": {"B": 55, "H": 32, "N": 35}, "density_g_per_cm3": 2.031, "youngs_modulus_gpa": 156.955, "mean_coordination": 3.856, "mean_bond_length_angstrom": 1.584, "formation_energy_ev_per_atom": -0.544, "pressure_gpa": 2.996, "static_dielectric_constant": 6.074, "refractive_index": 2.131, "bulk_modulus_gpa": 108.758, "shear_modulus_gpa": 62.31, "electronic_dielectric_constant": 4.27, "hse06_gap_between_levels_at_gamma_ev": 3.031, "failures": [], "structure_from_the_learned_potential": {"cubic_cell_side_angstrom": 9.702, "positions_angstrom": {"B": [[7.148, 7.618, 9.683], [2.91, 4.789, 3.042], [5.964, 2.73, 1.311], [1.218, 0.756, 3.468], [4.309, 1.57, 5.199], [2.412, 6.346, 7.927], [2.546, 9.028, 5.703], [7.073, 1.594, 1.913], [0.516, 9.66, 8.897], [6.821, 4.003, 0.654], [8.675, 5.639, 0.507], [7.557, 5.409, 4.902], [5.233, 5.16, 3.829], [5.783, 8.142, 6.313], [1.174, 5.056, 0.516], [9.394, 0.816, 1.284], [0.739, 6.799, 6.055], [4.103, 3.202, 1.13], [5.779, 5.086, 9.463], [2.966, 7.272, 9.316], [3.606, 6.316, 6.636], [0.698, 5.337, 4.071], [0.158, 1.902, 7.337], [9.538, 4.323, 8.149], [5.873, 6.741, 9.118], [4.141, 4.62, 9.701], [8.145, 7.3, 6.213], [0.768, 2.447, 9.634], [6.113, 1.683, 7.002], [6.547, 7.235, 3.474], [3.623, 0.614, 2.802], [2.612, 8.395, 3.342], [9.178, 8.098, 0.774], [7.661, 5.627, 6.817], [5.363, 4.33, 1.272], [3.044, 6.58, 5.002], [4.208, 6.45, 0.549], [6.218, 5.558, 7.824], [4.547, 7.766, 8.977], [4.254, 6.913, 2.337], [5.02, 4.209, 8.217], [0.378, 6.936, 8.584], [1.632, 3.275, 2.449], [9.028, 3.261, 1.304], [4.001, 2.912, 3.706], [3.441, 7.679, 7.678], [5.149, 7.007, 7.383], [7.942, 9.025, 2.616], [9.106, 7.271, 4.0], [8.533, 3.484, 6.07], [2.709, 5.536, 9.505], [3.327, 4.794, 7.85], [5.615, 9.164, 2.281], [6.128, 3.165, 4.95], [4.818, 5.219, 6.901]], "H": [[3.43, 3.58, 5.808], [7.408, 9.072, 5.492], [4.769, 8.907, 9.183], [5.47, 5.08, 2.17], [0.935, 5.782, 1.444], [7.87, 3.462, 4.084], [1.762, 5.068, 5.754], [0.29, 2.485, 3.788], [8.621, 5.366, 3.053], [1.936, 0.307, 5.412], [8.221, 6.705, 7.382], [2.352, 8.055, 0.241], [5.456, 0.885, 7.61], [7.843, 9.692, 9.44], [3.927, 9.286, 0.944], [2.327, 2.535, 5.106], [2.987, 7.613, 2.407], [5.197, 3.04, 8.045], [0.389, 7.526, 3.324], [9.072, 1.547, 5.431], [4.815, 1.009, 1.149], [2.645, 3.882, 7.501], [6.53, 2.798, 0.064], [5.07, 4.747, 5.871], [5.08, 8.848, 5.688], [0.245, 9.562, 6.825], [3.626, 2.394, 0.389], [2.827, 9.69, 7.61], [7.147, 2.044, 7.477], [6.45, 9.282, 8.655], [3.925, 0.685, 5.859], [0.331, 0.197, 4.042]], "N": [[8.703, 4.514, 7.028], [2.307, 0.015, 2.896], [1.528, 5.882, 5.179], [5.425, 7.818, 2.728], [0.391, 2.957, 8.344], [9.301, 2.295, 6.073], [8.938, 5.637, 3.986], [4.446, 0.155, 1.61], [5.243, 3.742, 4.006], [7.143, 8.319, 6.113], [0.226, 8.221, 9.248], [2.907, 8.863, 7.042], [0.671, 1.011, 0.23], [1.065, 6.686, 7.393], [0.378, 0.505, 7.598], [4.302, 1.444, 3.668], [8.514, 1.938, 1.645], [2.758, 8.007, 4.666], [1.515, 4.594, 3.225], [7.161, 8.975, 9.295], [7.528, 3.802, 4.994], [0.016, 5.495, 9.156], [6.824, 0.235, 2.413], [6.404, 5.958, 4.105], [3.234, 3.461, 2.426], [1.097, 2.149, 3.284], [8.221, 6.979, 0.795], [9.069, 9.191, 1.701], [0.852, 3.475, 1.039], [3.849, 5.843, 3.543], [3.292, 2.843, 5.129], [9.375, 7.522, 5.497], [8.177, 4.37, 1.038], [5.695, 2.047, 5.699], [7.832, 7.893, 3.449]]}}, "structure_relaxed_by_dft": {"cubic_cell_side_angstrom": 9.702, "positions_angstrom": {"B": [[7.123, 7.555, 0.036], [2.92, 4.787, 3.034], [5.974, 2.743, 1.37], [1.192, 0.77, 3.496], [4.294, 1.622, 5.26], [2.411, 6.336, 7.931], [2.516, 8.999, 5.707], [7.085, 1.575, 1.936], [0.489, 9.633, 8.87], [6.876, 3.96, 0.652], [8.699, 5.605, 0.501], [7.56, 5.41, 4.899], [5.233, 5.163, 3.853], [5.791, 8.134, 6.332], [1.169, 5.026, 0.51], [9.405, 0.782, 1.293], [0.758, 6.778, 6.05], [4.172, 3.255, 1.185], [5.882, 4.965, 9.38], [2.925, 7.303, 9.295], [3.624, 6.32, 6.626], [0.702, 5.339, 4.046], [0.156, 1.881, 7.307], [9.558, 4.302, 8.121], [5.834, 6.691, 9.146], [4.208, 4.688, 0.01], [8.164, 7.357, 6.234], [0.783, 2.411, 9.602], [6.129, 1.759, 7.014], [6.534, 7.257, 3.517], [3.587, 0.614, 2.851], [2.554, 8.385, 3.347], [9.178, 8.063, 0.772], [7.683, 5.606, 6.824], [5.43, 4.383, 1.271], [3.04, 6.56, 5.003], [4.117, 6.526, 0.574], [6.25, 5.504, 7.822], [4.543, 7.737, 8.999], [4.247, 6.914, 2.347], [5.025, 4.192, 8.172], [0.341, 6.915, 8.558], [1.639, 3.266, 2.435], [9.048, 3.227, 1.314], [4.032, 2.903, 3.698], [3.439, 7.679, 7.682], [5.144, 6.992, 7.388], [7.939, 9.01, 2.608], [9.098, 7.281, 4.004], [8.558, 3.472, 6.034], [2.721, 5.536, 9.516], [3.33, 4.809, 7.833], [5.601, 9.166, 2.301], [6.149, 3.162, 4.907], [4.815, 5.213, 6.873]], "H": [[3.433, 3.679, 5.778], [7.426, 9.107, 5.524], [4.787, 8.873, 9.221], [5.579, 5.189, 2.108], [0.862, 5.759, 1.431], [7.901, 3.486, 4.046], [1.738, 5.034, 5.733], [0.262, 2.511, 3.759], [8.613, 5.377, 3.04], [1.943, 0.296, 5.404], [8.164, 6.718, 7.4], [2.288, 8.109, 0.173], [5.502, 0.952, 7.648], [7.84, 9.623, 9.424], [3.893, 9.255, 0.99], [2.332, 2.6, 5.114], [2.944, 7.616, 2.406], [5.14, 3.008, 8.025], [0.381, 7.54, 3.32], [9.089, 1.535, 5.394], [4.741, 0.991, 1.155], [2.655, 3.888, 7.473], [6.576, 2.754, 0.126], [5.087, 4.694, 5.864], [5.091, 8.837, 5.67], [0.211, 9.547, 6.792], [3.717, 2.613, 0.27], [2.792, 9.689, 7.603], [7.16, 2.161, 7.482], [6.394, 9.235, 8.732], [3.897, 0.816, 6.005], [0.296, 0.221, 4.073]], "N": [[8.738, 4.508, 6.989], [2.273, 0.016, 2.921], [1.535, 5.86, 5.161], [5.407, 7.821, 2.747], [0.391, 2.93, 8.32], [9.319, 2.285, 6.037], [8.939, 5.642, 3.978], [4.411, 0.142, 1.644], [5.285, 3.731, 3.931], [7.169, 8.366, 6.169], [0.182, 8.199, 9.219], [2.888, 8.856, 7.04], [0.659, 0.982, 0.21], [1.064, 6.66, 7.386], [0.346, 0.486, 7.57], [4.273, 1.421, 3.73], [8.523, 1.91, 1.658], [2.729, 7.984, 4.665], [1.52, 4.608, 3.184], [7.134, 8.913, 9.333], [7.548, 3.795, 4.961], [0.006, 5.461, 9.126], [6.822, 0.226, 2.424], [6.393, 5.972, 4.148], [3.251, 3.451, 2.424], [1.081, 2.157, 3.282], [8.229, 6.939, 0.81], [9.066, 9.159, 1.698], [0.865, 3.449, 1.014], [3.856, 5.834, 3.545], [3.298, 2.92, 5.119], [9.383, 7.511, 5.503], [8.223, 4.332, 1.041], [5.704, 2.088, 5.703], [7.825, 7.903, 3.478]]}}, "run_times": ["melt and quenches on learned NEPs in LAMMPS, and an anneal on PET-MAD-S 1.6, 6 runs (120 to 122 atoms): 6,236 to 7,207 s each on 4 vCPUs (AMD EPYC).", "r²SCAN+rVV10 relaxation in VASP, 4 runs (120 to 122 atoms): 466 to 952 s each on 16 vCPUs (AMD EPYC).", "r²SCAN response to a field in VASP, 3 runs (120 to 122 atoms): 412 to 586 s each on 16 vCPUs (AMD EPYC, Intel Xeon).", "r²SCAN+rVV10 force constants in VASP, 3 runs (120 to 122 atoms): 601 to 679 s each on 16 vCPUs (AMD EPYC).", "r²SCAN+rVV10 elastic constants in VASP, 4 runs (120 to 122 atoms): 535 to 1,211 s each on 16 vCPUs (AMD EPYC, Intel Xeon).", "HSE06 levels in VASP, 3 runs (120 to 122 atoms): 63 to 75 s each on 16 vCPUs (AMD EPYC).", "r²SCAN optical spectrum in VASP, 3 runs (120 to 122 atoms): 247 to 503 s each on 16 vCPUs (AMD EPYC, Intel Xeon)."]}